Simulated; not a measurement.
{"formula": "Sn3Bi2Sb6", "space_group": "R-3m", "property": "orbital make-up of the electronic states", "method": {"name": "r²SCAN+rVV10, with Löwdin's projections of the states", "program": "our DFT code", "known_error": "In our tests on 61 crystals, our DFT code and VASP agreed within 0.05 eV on a centre and 1 point on a share nine times in ten, but another choice of orbitals often changes a share by 10 to 60% of itself, and typically moves a centre by 0.1 eV, or by 0.3 for an early metal's d and 0.7 for a metal's p."}, "notes": ["Our DFT code projects the states on free atoms' orbitals, made orthogonal by Löwdin's method, and our own script averages over energy, so counts and shares are approximate.", "A shell's centre is the mean energy of the middle 80% of its filled states, over all its element's atoms, and its marks are the means around their 10% and 90% points. Its count includes its share of the bonds, so a formally empty shell has one too.", "Energies are from the Fermi level, and states are counted down to −17 eV. A shell may have gaps between its marks, so its centre is a mean and needn't be a level. Weight in a distant band can pull a mark far out, and the centre too.", "Densities of states are of both spins, and are converged to about 5%, except beside narrow peaks and in dips. Those at the Fermi level are averaged over about 0.1 eV, so beside a steep edge they take in its tail.", "The rest of the states lies in shells that aren't named, such as most elements' outer s, or in no orbital, as between the atoms.", "These states are calculated without spin–orbit coupling, which would split Bi 6p, Sb 5p and Sn 5p."], "values": {"filled_shells": {"Sn 5s": {"electrons_per_atom": 1.7, "centre_eV": -6.84, "lower_mark_eV": -10.5, "upper_mark_eV": -1.8}, "Sn 5p": {"electrons_per_atom": 2.2, "centre_eV": -3.61, "lower_mark_eV": null, "upper_mark_eV": -1.0}, "Bi 6s": {"electrons_per_atom": 1.9, "centre_eV": -11.03, "lower_mark_eV": -13.0, "upper_mark_eV": -6.5}, "Bi 6p": {"electrons_per_atom": 3.1, "centre_eV": -2.85, "lower_mark_eV": -7.7, "upper_mark_eV": -1.0}, "Sb 5s": {"electrons_per_atom": 1.7, "centre_eV": -9.49, "lower_mark_eV": -11.7, "upper_mark_eV": -4.4}, "Sb 5p": {"electrons_per_atom": 3.3, "centre_eV": -3.31, "lower_mark_eV": -7.8, "upper_mark_eV": -1.1}}, "states_at_the_fermi_level_per_eV_per_atom": 0.2, "mean_states_per_eV_per_atom_in_ranges_from_the_fermi_level": {"−1.5 to 0 eV": 0.42, "−0.3 to 0 eV": 0.16, "0 to 0.3 eV": 0.3, "0 to 1.5 eV": 0.53}, "shares_at_the_fermi_level_percent": {"Sb 5p": 37, "Sn 5p": 33, "Bi 6p": 13, "Sb 5s": 7, "Sn 5s": 6, "Bi 6s": 2, "the rest": 3}, "states_at_the_fermi_level_per_eV_per_atom_of_its_element": {"Sn 5s": 0.04, "Sn 5p": 0.23, "Bi 6s": 0.017, "Bi 6p": 0.14, "Sb 5s": 0.025, "Sb 5p": 0.13}}, "structure": {"cell": {"a": 4.402, "c": 60.374}, "sites": [["Sn", "3a", 0, 0, 0], ["Sn", "6c", 0, 0, 0.2779], ["Bi", "6c", 0, 0, 0.1807], ["Sb", "6c", 0, 0, 0.0896], ["Sb", "6c", 0, 0, 0.3632], ["Sb", "6c", 0, 0, 0.4479]], "relaxed_in": "r²SCAN+rVV10", "starting_structure": "a calculated one, made by putting other elements into a structure from the Materials Project or the Crystallography Open Database and relaxing it with the learned potential PET-OMat"}, "ground_state": {"method": "r²SCAN+rVV10", "program": "our DFT code", "energy_above_hull_meV_per_atom": 22, "magnetic_order": "none"}, "notes_on_the_results": {"notes": ["Part of Sn 5p lies far down, among the s bands, which pull its lower mark down to −9.9 eV, so that isn't given as a value.", "Within 1.5 eV of the Fermi level the density of states, per eV and atom and averaged over about 0.1 eV, is highest (0.70) at +0.65 eV. Within 1.5 eV of the Fermi level it is lowest (0.15) at −0.15 eV."]}, "run_times": {"this_property": ["Our DFT code, r²SCAN+rVV10 single point with density of states (11 atoms, 9×9×9 k-mesh, 17×17×17 k-mesh for the density of states): 74 s on 16 vCPUs (AMD EPYC)."]}}